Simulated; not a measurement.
{"formula": "LaZnGa2", "space_group": "Pnma", "property": "Bader charges", "method": {"name": "r²SCAN, with Bader's analysis of the density", "program": "our DFT code", "known_error": "In our tests on over 100 crystals, our DFT code's and VASP's mean charges of an element differed by 0.01 e in the median, and by about 0.3 e at most, in perchlorates, where our DFT code's match a calculation with all the electrons."}, "notes": ["Sites are numbered by element in the order of the structure's list, and are given only where an element's atoms differ by 0.05 e or more.", "A Bader charge is not an oxidation state: in a salt it's usually smaller, and in an alloy it also counts how the atoms share the space.", "Our own script averages the atoms' charges, and gives any maximum of the density on a bond between two like atoms of a non-metal or metalloid to those atoms.", "Electrons between the atoms, as in an electride, count as an atom's unless the density has a maximum there."], "structure": {"cell": {"a": 14.346, "b": 4.278, "c": 11.102}, "sites": [["La", "4c", 0.048, 0.25, 0.2447], ["La", "4c", 0.2966, 0.25, 0.023], ["Zn", "4c", 0.0541, 0.25, 0.9488], ["Zn", "4c", 0.2955, 0.25, 0.3215], ["Ga", "4c", 0.0262, 0.25, 0.5423], ["Ga", "4c", 0.1172, 0.25, 0.7331], ["Ga", "4c", 0.2916, 0.25, 0.7378], ["Ga", "4c", 0.3711, 0.25, 0.5343]], "relaxed_in": "r²SCAN", "starting_structure": "a calculated one from the Alexandria database"}, "values": {"mean_charges_e": {"La": 1.45, "Zn": -0.23, "Ga": -0.61}, "charges_of_unlike_sites_e": {"Zn1": -0.2, "Zn2": -0.25, "Ga1": -0.68, "Ga2": -0.55, "Ga3": -0.67, "Ga4": -0.56}, "mean_basin_volumes_Å3": {"La": 23.5, "Zn": 18.2, "Ga": 21.7}}, "ground_state": {"method": "r²SCAN", "program": "our DFT code", "energy_above_hull_meV_per_atom": 39, "magnetic_order": "none"}, "run_times": {"this_property": ["Our DFT code, r²SCAN single point with Bader charges (32 atoms, 144 k-points): 1.9 min on 16 vCPUs (Intel Xeon)."]}}